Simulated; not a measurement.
{"formula": "K2PbSnS4", "space_group": "Pmn2_1", "property": "Mössbauer parameters", "of": {"nucleus": "119Sn"}, "method": {"name": "r²SCAN+rVV10", "program": "dft", "known_error": "In our tests its isomer shifts missed 27 measured ones by 0.12 mm/s on average, and its splittings were typically a quarter off, and too large for tin(II)."}, "notes": ["The parameters are for atoms at rest. Velocities are for the γ ray of 23.87 keV. The splitting has the sign of eQVzz, for the excited level's tabulated quadrupole moment Q of −132 mb (Stone, IAEA, INDC(NDS)-0833, 2021).", "The isomer shift is against CaSnO₃ or SnO₂, from the density at the nucleus by a straight line that is fitted to the measured shifts of 27 sites. How well it ranks similar crystals hasn't been tested.", "Spin–orbit coupling is left out, which can move the gradients at and beside Pb and Sn. In our tests it moved some heavy elements' by next to nothing, and Bi's in Bi₂Se₃ by over half.", "The remaining notes are on the crystal's structure and ground state.", "The gap in r²SCAN+rVV10 is typically 20 to 30% too narrow, by our tests.", "With spin–orbit coupling a gap in r²SCAN+rVV10 is usually too narrow, so it needn't be nearer the real one than the gap without."], "structure": {"cell": {"a": 9.837, "b": 8.35, "c": 6.303}, "sites": [["K", "4b", 0.2552, 0.1659, 0], ["Pb", "2a", 0, 0.3099, 0.4826], ["Sn", "2a", 0, 0.6453, 0.9379], ["S", "2a", 0, 0.3705, 0.0563], ["S", "2a", 0, 0.6153, 0.5526], ["S", "4b", 0.2039, 0.7913, 0.0095]], "relaxed_in": "r²SCAN+rVV10", "starting_structure": "a calculated one from the Alexandria database"}, "values": {"sites": {"Sn": {"isomer_shift_mm_per_s": 1.3, "quadrupole_splitting_mm_per_s": -0.54, "Vzz_1e21_V_per_m2": 6.18, "asymmetry": 0.55, "Vzz_axis": "at 85° to its shortest bond (to S)"}}}, "ground_state": {"method": "r²SCAN+rVV10", "program": "dft", "energy_above_hull_meV_per_atom": 74, "magnetic_order": "none"}, "notes_on_the_results": {"notes": ["By Löwdin's projections, Sn's valence shell holds 1.15 s and 1.97 p electrons, of which the p orbital along the axis of Vzz holds 0.64 electrons, and the two across it 0.66 each on average. These counts move charge from anions to cations, so they compare only between sites with like neighbours, and to about 0.03 electron. In our tests an imbalance of under 0.2 electron followed the gradient poorly. In a few test crystals an s electron was worth about +3.6 mm/s of shift, and a p electron −0.4."]}, "run_times": {"this_property": ["r²SCAN+rVV10 single point with electric field gradients (16 atoms, 72 k-points): 56 s on 4 vCPUs (Intel Xeon).", "r²SCAN+rVV10 single point (16 atoms, 72 k-points): 1.9 min on 4 vCPUs (Intel Xeon).", "Together these used 11 vCPU-minutes."]}}